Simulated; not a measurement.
{"formula": "Fe3CuSb8", "space_group": "P2/m", "property": "altermagnetism and spin splitting", "method": {"name": "r²SCAN", "program": "dft", "known_error": "Its classing of a given order agreed with a second analysis for all 137 antiferromagnets in our tests, so it is as sure as the calculated order and structure."}, "notes": ["The values leave out spin–orbit coupling.", "The remaining notes are on the crystal's structure and ground state.", "r²SCAN puts the magnetic metals Cr, Fe and Co too low in energy beside many of their compounds, so one that has been made can seem unstable, most of all where that element is among its competing phases.", "r²SCAN can give a metal moments that are too large, or that the real one lacks, and can choose the wrong order."], "values": {"is_altermagnet": false, "largest_spin_moment_within_a_sphere_μB": 2.1}, "structure": {"cell": {"a": 5.698, "b": 3.45, "c": 13.054, "beta": 90.04}, "sites": [["Fe", "1a", 0, 0, 0], ["Fe", "2n", 0.4973, 0.5, 0.7501], ["Cu", "1c", 0, 0, 0.5], ["Sb", "2m", 0.1974, 0, 0.6855], ["Sb", "2m", 0.2058, 0, 0.1792], ["Sb", "2n", 0.3028, 0.5, 0.928], ["Sb", "2n", 0.3161, 0.5, 0.4257]], "relaxed_in": "r²SCAN", "starting_structure": "a calculated one, made by putting other elements into a structure from the Materials Project or the Crystallography Open Database and relaxing it with the learned potential PET-OMat"}, "ground_state": {"method": "r²SCAN", "program": "dft", "energy_above_hull_meV_per_atom": 81, "magnetic_order": "antiferromagnetic"}, "notes_on_the_results": {"notes": ["In the calculated order, spins are parallel out to 3.45 Å, and opposed in all of the Fe1–Fe2 pairs at 4.65 Å and in all at 4.67 Å. An element's sites are numbered as they come in the structure. The real crystal's pattern can be another.", "It isn't an altermagnet, since a translation takes one spin's atoms to the other's, which makes the two spins' bands the same at every k-point. None of the orders that were searched is one."]}}